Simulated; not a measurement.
{"title": "Ordered monolayers of R–NH₂ (R = octyl) on bare monoclinic WO₃(001)", "method": "Plane-wave PAW DFT in VASP 6.6.1, at 0 K with no vibrations. rev-vdW-DF2 relaxed the structures, and r²SCAN+rVV10, optB88-vdW and BEEF-vdW are single points on those. The three vdW-DFs use VASP's recommended PAW datasets at 500 eV, and r²SCAN+rVV10 harder ones at 600 eV. The single points have real-space projectors, a dipole correction and on a metal a finer mesh of k-points than the relaxations. Smearing is Gaussian, of 0.15 eV on a metal and otherwise 0.03, and energies are extrapolated to none. At each density, rigid molecules with extended chains were packed from random starts, the learned potential PET-MAD-S with D3 relaxed and varied the best of those, and DFT relaxed the lowest few. The free molecule is the lowest of up to four conformers, with its chain extended. A second search on the potential began from the lowest arrangements of the heads and their protons that it had found with ethyl tails.", "known_errors": "This kind of calculation missed our marks against measured monolayers, each of which was compared at its measured density, or else at the one with the lowest energy per molecule. For 33 layers the change of work function was off by 0.5 to 0.6 eV (69 to 87%, by the functional), mostly too negative, which is about as poor as guessing one value. Only 8 of those were measured from a clean face, and there rev-vdW-DF2 was off by 0.4 eV (56%). The tilts of 22 were off by 23° (109%), mostly too large. The thicknesses of 13 were off by 18%, and the densities of 18 by 19%, both mostly too small. The energies are unchecked. A second, harder search of 55 random layers found a packing over 0.1 eV lower for 3 of them, by up to 0.3 eV (16%). It moved their changes of work function, which depend strongly on the packing, by about 0.14 eV (12%) on average, and by up to 1.6 eV. Finer k-points moved 16 layers' energies by at most 0.02 eV (0.3% on average). The layer is a perfect crystal with at most three molecules in its cell, on a flat face. So small a cell can space the heads unevenly, which overstates a layer's crowding. A real layer has disordered chains, domains and pinholes, and may rebuild the face, as thiolates do on Cu, Ag and Au by binding adatoms. The search started from the stated form of the head, with acidic protons free to move, so another form may be lower. No barrier to forming the layer, or to its falling apart, was calculated. The energies leave out the entropy that a gas loses on binding, and any solvent, so they don't by themselves say which density forms. ", "face": {"name": "bare monoclinic WO₃(001)", "made": "The slab was cut from the bulk crystal, with 4 layers of octahedra, of which the lowest 2 are held. Half of the outer W keep their upright O. Its back is bare and relaxed. It keeps the lattice constants of r²SCAN+rVV10, and was relaxed again in each layer's own cell.", "caveat": "The crystal's relaxed lattice is up to 2.5% from the measured one (Acta Cryst. B 25, 1420), and the slab's W planes lie 3 to 4% further apart than in that relaxed crystal."}, "molecule": {"formula": "C₈H₁₉N", "smiles": "NCCCCCCCC", "R": "octyl"}, "equation": "R–NH₂ → RNH₂*", "notation": "* marks what is on the face, and a negative energy is downhill from the clean face and the gas. A tilt is from the face's normal, and the thickness runs from the clean face's highest atom to each molecule's highest, both other than H, and is averaged over the cell's molecules. The change of work function is that of the vacuum level over the face, against that under the slab. It leaves out band bending.", "layers": [{"molecules_per_nm²": 3.69, "area_per_molecule_Å²": 27.1, "molecules_in_the_cell": 2, "k_points": "2×2", "energy_of_the_equation_per_molecule_eV": {"rev-vdW-DF2": -2.11, "r²SCAN+rVV10": -2.21, "optB88-vdW": -2.46, "BEEF-vdW": -1.52}, "energy_per_area_in_rev-vdW-DF2_eV_per_nm²": -7.8, "change_of_work_function_eV": {"rev-vdW-DF2": -2.01, "r²SCAN+rVV10": -2.02, "optB88-vdW": -2.02, "BEEF-vdW": -1.99}, "tilt_of_each_tail_degrees": [50, 48], "thickness_Å": 6.5, "gauche_bonds_within_the_cell's_tails": 0, "each_molecule's_bonds_to_the_face_Å": ["N–W 2.35", "N–W 2.34"], "packings_relaxed_with_the_potential": 240, "DFT's_other_packings_above_it_eV_per_molecule": [0.0, 0.0]}, {"molecules_per_nm²": 1.84, "area_per_molecule_Å²": 54.2, "molecules_in_the_cell": 1, "k_points": "2×2", "energy_of_the_equation_per_molecule_eV": {"rev-vdW-DF2": -2.1, "r²SCAN+rVV10": -2.23, "optB88-vdW": -2.44, "BEEF-vdW": -1.57}, "energy_per_area_in_rev-vdW-DF2_eV_per_nm²": -3.9, "change_of_work_function_eV": {"rev-vdW-DF2": -1.27, "r²SCAN+rVV10": -1.28, "optB88-vdW": -1.27, "BEEF-vdW": -1.25}, "tilt_of_each_tail_degrees": [73], "thickness_Å": 3.4, "gauche_bonds_within_the_cell's_tails": 0, "each_molecule's_bonds_to_the_face_Å": ["N–W 2.35"], "packings_relaxed_with_the_potential": 239, "DFT's_other_packings_above_it_eV_per_molecule": [0.08, 0.09]}], "between_the_densities": {"molecules_per_nm²_with_the_lowest_energy_per_molecule": {"rev-vdW-DF2": 3.69, "r²SCAN+rVV10": 1.84, "optB88-vdW": 3.69, "BEEF-vdW": 1.84}, "one_density_is_within_0.05_eV_of_the_lowest_in_every_method": true, "energy_of_each_added_molecule_eV": {"from 1.84 to 3.69 per nm²": {"rev-vdW-DF2": -2.1, "r²SCAN+rVV10": -2.2, "optB88-vdW": -2.5, "BEEF-vdW": -1.5}}, "note": "An added molecule's energy is a small difference between two layers, which magnifies their errors several times."}, "structure_of_one_layer": {"molecules_per_nm²": 3.69, "cell_Å": [[5.187, 5.208, 0.0], [-5.229, 5.208, 0.0], [0.0, 0.0, 48.0]], "atoms_Å": ["O -0.80 6.32 1.00 held", "O -1.10 1.44 1.01 held", "O 2.88 4.85 2.70 held", "O -2.56 7.49 2.78 held", "O -4.86 5.13 2.78 held", "W 4.05 6.33 2.66 held", "W -1.08 6.26 2.66 held", "O -2.29 4.81 2.75 held", "O 0.05 7.77 3.19 held", "W -3.74 3.76 3.41 held", "W 1.56 3.66 3.41 held", "O 0.37 5.11 3.17 held", "O 2.63 7.51 3.17 held", "O 0.11 2.53 3.24 held", "O 4.07 5.95 4.96 held", "O -1.42 6.23 4.98 held", "O 1.92 3.69 5.10 held", "O -3.69 4.07 5.10 held", "O 0.40 7.39 6.67 held", "O -2.21 2.54 6.73 held", "O 0.05 4.71 6.72 held", "W -1.01 6.20 6.66 held", "W -1.07 1.10 6.66 held", "O 0.46 2.13 6.73 held", "O 2.63 5.15 7.22 held", "W 1.60 3.62 7.29 held", "W -3.71 3.69 7.29 held", "O -0.02 9.96 7.22 held", "O -2.19 7.70 7.23 held", "O -2.53 5.11 7.28 held", "O -0.68 6.24 8.86 held", "O -0.98 1.37 8.87 held", "O 1.51 8.44 9.00", "O 1.18 3.58 9.01", "O 3.11 4.64 10.51", "O -2.57 7.25 10.59", "O -4.63 5.11 10.60", "W 4.23 6.13 10.59", "W -1.05 6.19 10.59", "O -2.03 4.60 10.61", "O 0.03 7.74 11.12", "W 1.61 8.74 11.15", "W 1.57 3.59 11.15", "O 0.54 5.14 11.13", "O 2.68 7.22 11.14", "O 0.09 2.47 11.22", "O 4.22 5.70 12.74", "O -1.37 6.11 12.74", "O 2.07 3.56 12.85", "O -3.54 3.95 12.87", "O 0.59 7.23 14.37", "O -1.98 2.44 14.44", "O 0.19 4.54 14.44", "W -0.87 6.06 14.45", "W 4.28 6.13 14.47", "O 0.68 1.92 14.46", "O 2.75 5.07 15.06", "W 1.77 3.46 15.01", "W 1.66 8.74 15.01", "O 0.12 9.81 15.08", "O -1.94 7.60 15.05", "O -2.37 5.01 15.12", "O 1.73 8.20 16.68", "O 1.26 3.39 16.69", "N -0.25 6.02 16.72", "C -0.99 6.77 17.77", "C -2.19 6.00 18.30", "C -1.81 4.84 19.23", "C -3.03 4.17 19.86", "C -2.68 3.17 20.96", "C -3.92 2.48 21.54", "C -3.63 1.57 22.73", "C -4.89 0.89 23.27", "H 0.70 6.42 16.69", "H -0.13 5.04 17.00", "H -1.31 7.73 17.33", "H -0.29 7.00 18.60", "H -2.82 6.71 18.87", "H -2.80 5.64 17.46", "H -1.14 5.23 20.03", "H -1.22 4.08 18.68", "H -3.68 4.95 20.29", "H -3.62 3.68 19.07", "H -1.98 2.41 20.57", "H -2.14 3.68 21.78", "H -4.41 1.88 20.74", "H -4.66 3.24 21.84", "H -3.15 2.16 23.53", "H -2.89 0.80 22.43", "H -5.38 0.28 22.50", "H -5.62 1.64 23.62", "H -4.66 0.22 24.12", "N -0.89 1.48 16.74", "C -0.72 0.54 17.88", "C -2.05 0.17 18.53", "C -1.85 -0.70 19.77", "C -3.14 -1.29 20.32", "C -2.89 -2.26 21.48", "C -4.14 -2.96 22.01", "C -3.84 -4.00 23.09", "C -5.09 -4.70 23.62", "H -1.76 2.01 16.89", "H -0.13 2.19 16.80", "H -0.06 1.01 18.64", "H -0.20 -0.37 17.52", "H -2.59 1.09 18.80", "H -2.67 -0.37 17.80", "H -1.35 -0.10 20.56", "H -1.15 -1.52 19.53", "H -3.82 -0.48 20.65", "H -3.68 -1.82 19.51", "H -2.16 -3.03 21.15", "H -2.40 -1.72 22.31", "H -4.66 -3.46 21.16", "H -4.85 -2.21 22.40", "H -3.31 -3.50 23.93", "H -3.13 -4.74 22.68", "H -5.62 -5.21 22.80", "H -5.79 -3.98 24.07", "H -4.84 -5.46 24.38"]}, "run_times": ["rev-vdW-DF2 relaxation of a molecule in VASP, with the learned potential PET-MAD-S choosing the steps, 2 runs (28 atoms): 209 to 240 s each on 32 vCPUs (AMD EPYC, Intel Xeon).", "single points of a molecule in VASP, in rev-vdW-DF2, optB88-vdW, BEEF-vdW (28 atoms): 288 s on 32 vCPUs (AMD EPYC).", "single points of a molecule in VASP, in r²SCAN+rVV10 (28 atoms): 267 s on 32 vCPUs (AMD EPYC).", "search over packings with the learned potential PET-MAD-S and D3, 6 runs (84 to 120 atoms): 439 to 959 s each on 32 vCPUs (AMD EPYC, Intel Xeon).", "rev-vdW-DF2 relaxation in VASP, with the learned potential PET-MAD-S choosing the steps, 9 runs (64 to 120 atoms): 957 to 4,252 s each on 32 vCPUs (AMD EPYC, Intel Xeon).", "single points in VASP, in rev-vdW-DF2, optB88-vdW, BEEF-vdW, 3 runs (64 to 120 atoms): 596 to 792 s each on 32 vCPUs (AMD EPYC).", "single points in VASP, in r²SCAN+rVV10, 3 runs (64 to 120 atoms): 817 to 1,138 s each on 32 vCPUs (AMD EPYC, Intel Xeon).", "single points in VASP, in rev-vdW-DF2, with spin, 2 runs (92 to 120 atoms): 512 to 753 s each on 32 vCPUs (AMD EPYC).", "search over packings with the learned potential PET-MAD-S and D3, 6 runs (74 to 92 atoms): 390 to 801 s each on 16 vCPUs (AMD EPYC, Intel Xeon)."]}